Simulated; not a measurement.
{"formula": "Sr3Au4Sn4", "space_group": "Immm", "property": "orbital make-up of the electronic states", "method": {"name": "r²SCAN, with Löwdin's projections of the states", "program": "our DFT code", "known_error": "In our tests on 61 crystals, our DFT code and VASP agreed within 0.05 eV on a centre and 1 point on a share nine times in ten, but another choice of orbitals often changes a share by 10 to 60% of itself, and typically moves a centre by 0.1 eV, or by 0.3 for an early metal's d and 0.7 for a metal's p."}, "notes": ["Our DFT code projects the states on free atoms' orbitals, made orthogonal by Löwdin's method, and our own script averages over energy, so counts and shares are approximate.", "A shell's centre is the mean energy of the middle 80% of its filled states, over all its element's atoms, and its marks are the means around their 10% and 90% points. Its count includes its share of the bonds, so a formally empty shell has one too.", "Energies are from the Fermi level, and states are counted down to −12 eV, or −17 for Sn 5s and Sn 5p. A shell may have gaps between its marks, so its centre is a mean and needn't be a level. Weight in a distant band can pull a mark far out, and the centre too.", "Densities of states are of both spins, and are converged to about 5%, except beside narrow peaks and in dips. Those at the Fermi level are averaged over about 0.1 eV, so beside a steep edge they take in its tail.", "The rest of the states lies in shells that aren't named, such as most elements' outer s, or in no orbital, as between the atoms. Most metals' empty p shells aren't projected on, so their neighbours' counts and shares take in part of that weight.", "The empty d shell of Sr is projected on for the shares, and not for the counts.", "The d shell of Sr is wide enough to take in part of the neighbours' states, so its weight at the Fermi level can be too high.", "These states are calculated without spin–orbit coupling, which would split Au 5d and Sn 5p."], "structure": {"cell": {"a": 4.366, "b": 4.711, "c": 28.678}, "sites": [["Sr", "2a", 0, 0, 0], ["Sr", "4j", 0.5, 0, 0.355], ["Au", "4i", 0, 0, 0.4518], ["Au", "4j", 0.5, 0, 0.1895], ["Sn", "4i", 0, 0, 0.2531], ["Sn", "4j", 0.5, 0, 0.095]], "relaxed_in": "r²SCAN", "starting_structure": "a calculated one from the Alexandria database"}, "values": {"filled_shells": {"Au 5d": {"electrons_per_atom": 9.7, "centre_eV": -4.77, "lower_mark_eV": -5.6, "upper_mark_eV": -3.5}, "Sn 5s": {"electrons_per_atom": 1.6, "centre_eV": -7.26, "lower_mark_eV": -9.6, "upper_mark_eV": -2.3}, "Sn 5p": {"electrons_per_atom": 3.2, "centre_eV": -2.66, "lower_mark_eV": -6.2, "upper_mark_eV": -0.4}}, "states_at_the_fermi_level_per_eV_per_atom": 0.4, "mean_states_per_eV_per_atom_in_ranges_from_the_fermi_level": {"−1.5 to 0 eV": 0.46, "−0.3 to 0 eV": 0.45, "0 to 0.3 eV": 0.42, "0 to 1.5 eV": 0.34}, "shares_at_the_fermi_level_percent": {"Sn 5p": 50, "Sr 4d": 22, "Au 5d": 8, "Sn 5s": 5, "the rest": 14}, "states_at_the_fermi_level_per_eV_per_atom_of_its_element": {"Sr 4d": 0.32, "Au 5d": 0.091, "Sn 5s": 0.057, "Sn 5p": 0.55}}, "ground_state": {"method": "r²SCAN", "program": "our DFT code", "energy_above_hull_meV_per_atom": 46, "magnetic_order": "none"}, "notes_on_the_results": {"notes": ["Within 1.5 eV of the Fermi level the density of states, per eV and atom and averaged over about 0.1 eV, is highest (0.56) at −0.35 eV. It stays above half of that from −2.63 to +1.03 eV, which reaches beyond those 1.5 eV. Within 1.5 eV of the Fermi level it is lowest (0.23) at +1.20 eV."]}, "run_times": {"this_property": ["Our DFT code, r²SCAN single point with density of states, 2 runs (11 atoms, 8×8×8 k-mesh, 15×15×15 k-mesh for the density of states): 81 s to 1.7 min each on 16 vCPUs (AMD EPYC).", "Of these, the runs added for the analysis of the shells (methods run: r²SCAN) used 27 vCPU-minutes.", "Of these, the runs added for the analysis of the Fermi level (methods run: r²SCAN) used 22 vCPU-minutes.", "A calculation may also rest on runs that weren't added for it."]}}